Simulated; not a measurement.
{"formula": "Ba2RhAu", "space_group": "P2_1/m", "property": "Bader charges", "method": {"name": "r²SCAN, with Bader's analysis of the density", "program": "our DFT code", "known_error": "In our tests on over 100 crystals, our DFT code's and VASP's mean charges of an element differed by 0.01 e in the median, and by about 0.3 e at most, in perchlorates, where our DFT code's match a calculation with all the electrons."}, "notes": ["A Bader charge is not an oxidation state: in a salt it's usually smaller, and in an alloy it also counts how the atoms share the space.", "Our own script averages the atoms' charges, and gives any maximum of the density on a bond between two like atoms of a non-metal or metalloid to those atoms.", "Electrons between the atoms, as in an electride, count as an atom's unless the density has a maximum there.", "The values leave out spin–orbit coupling."], "structure": {"cell": {"a": 6.456, "b": 4.548, "c": 8.998, "beta": 111.62}, "sites": [["Ba", "2e", 0.1935, 0.25, 0.4191], ["Ba", "2e", 0.7199, 0.25, 0.942], ["Rh", "2e", 0.1522, 0.25, 0.7812], ["Au", "2e", 0.6387, 0.25, 0.2865]], "relaxed_in": "r²SCAN", "starting_structure": "a calculated one from the Alexandria database"}, "values": {"mean_charges_e": {"Ba": 1.15, "Rh": -1.21, "Au": -1.08}, "mean_basin_volumes_Å3": {"Ba": 29.0, "Rh": 31.6, "Au": 33.2}}, "ground_state": {"method": "r²SCAN", "program": "our DFT code", "energy_above_hull_meV_per_atom": 25, "magnetic_order": "none"}, "run_times": {"this_property": ["Our DFT code, r²SCAN single point with Bader charges (8 atoms, 336 k-points): 11 s on 16 vCPUs (AMD EPYC)."]}}